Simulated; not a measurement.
{"formula": "SrRhGa", "space_group": "Pnma", "property": "electric field gradients and quadrupole couplings", "method": {"name": "r²SCAN", "program": "dft", "known_error": "In our tests on 74 crystals, 83 quadrupole couplings of various elements lay typically 10% from the measured ones, and within 25% four times in five, though small ones can be far off."}, "notes": ["The gradients are for atoms at rest. Vzz is the tensor's principal value of largest size. A coupling is the size of eQVzz/h, for the isotope's tabulated quadrupole moment Q (Stone, IAEA, INDC(NDS)-0833, 2021)."], "caution": "Some of these results are doubtful; see the notes after them.", "structure": {"cell": {"a": 7.64, "b": 4.559, "c": 7.304}, "sites": [["Sr", "4c", 0.0175, 0.25, 0.1852], ["Rh", "4c", 0.3446, 0.25, 0.922], ["Ga", "4c", 0.179, 0.25, 0.5996]], "relaxed_in": "r²SCAN", "starting_structure": "a calculated one from the Alexandria database"}, "values": {"sites": {"Sr": {"Vzz_1e21_V_per_m2": -3.5, "asymmetry": 0.57, "isotope": "87Sr", "quadrupole_coupling_size_MHz": 25.8, "highest_NQR_line_MHz": 4.19}, "Rh": {"Vzz_1e21_V_per_m2": 5.25, "asymmetry": 0.92}, "Ga": {"Vzz_1e21_V_per_m2": 3.94, "asymmetry": 0.91, "Vzz_axis": "at 47° to its shortest bond (to Rh)", "isotope": "69Ga", "quadrupole_coupling_size_MHz": 16.3, "highest_NQR_line_MHz": 9.2}}}, "ground_state": {"method": "r²SCAN", "program": "dft", "energy_above_hull_meV_per_atom": 101, "magnetic_order": "none"}, "notes_on_the_results": {"notes": ["By Löwdin's projections, Ga's p orbital along the axis of Vzz holds 0.67 electrons, and the two across it 0.70 each on average. These counts move charge from anions to cations, so they compare only between sites with like neighbours, and to about 0.03 electron. In our tests an imbalance of under 0.2 electron followed the gradient poorly.", "At Sr and Rh, a coarser mesh of k-points may change the gradient by up to a quarter, or by 0.04 × 10²¹ V/m² where it is small.", "Where the asymmetry is near 1, Vzz's sign and axis say little.", "The remaining notes are on the crystal's structure and ground state.", "The crystal lies 101 meV per atom above another structure of this formula, one from OQMD in space group P4/nmm."]}, "run_times": {"this_property": ["r²SCAN single point with electric field gradients, 2 runs (12 atoms): 12 s (350 k-points) and 37 s (720 k-points) on 16 vCPUs (Intel Xeon).", "r²SCAN single point (12 atoms, 350 k-points): 17 s on 16 vCPUs (Intel Xeon).", "Together these used 18 vCPU-minutes."]}}